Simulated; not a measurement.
{"formula": "InTe2Se", "space_group": "P2_1/m", "property": "Seebeck coefficient against doping and temperature", "of": {"carriers": "holes"}, "method": {"name": "Boltzmann equation at a constant relaxation time, on HSE06's bands with spin–orbit coupling, as our own script fitted them to its levels and r²SCAN's", "program": "The DFT code and BoltzTraP2 26.3.1", "known_error": "In our tests on five undoped semimetals at 300 K, it had the wrong sign in two, and missed the measured coefficients by 8 to 79 μV/K, while it gave another, Fe₂VAl, a false gap of about 1 eV. In later tests with the DFT code on ScAs and WSi₂, whose bands overlap by over 1 eV, it had the right signs, and missed their small coefficients by up to 7 μV/K. Our only test on a doped crystal whose bands overlap by over 0.1 eV in r²SCAN was Cu₃SbSe₄, which is really a semiconductor, and there it missed measured coefficients by up to 370 μV/K."}, "notes": ["Each mass is that of one parabolic band with as many holes and the same conductivity or Seebeck coefficient. Those are of the holes alone, and count the undoped crystal's own among them. The Seebeck mass is null where no such band was found.", "While one sign of carrier conducts, the coefficient depends on how the relaxation time changes with energy, and not on its length. The second set of values has scattering in proportion to the density of states, which in doped crystals missed measurements by more, nearly always falling short, and sometimes had the wrong sign. Among undoped semimetals it had the measured sign in CoSi, NbP, NbAs, TaAs and ScAs, but on r²SCAN's bands not in Fe₂VAl.", "Doping only moves the Fermi level in the static crystal's bands, which is crude at 10²¹ per cm³. Phonon drag and polarons are left out, and whether the crystal can be so doped or so heated isn't calculated."], "caution": "Some of these results are doubtful; see the notes after them.", "values": {"seebeck_coefficient_microvolt_per_K": null}, "structure": {"cell": {"a": 4.406, "b": 4.289, "c": 12.587, "beta": 90.52}, "sites": [["In", "2e", 0.1025, 0.25, 0.117], ["Te", "2e", 0.2194, 0.25, 0.3411], ["Te", "2e", 0.2811, 0.25, 0.6391], ["Se", "2e", 0.2726, 0.25, 0.915]], "relaxed_in": "r²SCAN+rVV10", "starting_structure": "a calculated one from the Alexandria database"}, "ground_state": {"method": "r²SCAN+rVV10", "program": "dft", "energy_above_hull_meV_per_atom": 85, "magnetic_order": "none"}, "notes_on_the_results": {"notes": ["The interpolation misses further points by about 13 meV, which is more than our check allows. So the figures are only a guide, and aren't counted as this crystal's values.", "The bands are r²SCAN's, corrected by a fit to HSE06's own levels at 62 k-points. Near the edges the fit misses a point that is left out of it by about 26 meV, on average.", "The bands have an overlap of 2.66 eV, against an overlap of 2.41 eV in r²SCAN with spin–orbit coupling. A narrow gap or an overlap can change much with the method, and these results with it.", "Within 0.3 eV of their top, the valence bands have maxima at the zone-boundary point k = (0.5, 0.5, −0.5) (one valley). Here k is in the reciprocal axes of the conventional cell. Near the conduction band's bottom the fit misses one of HSE06's own levels by 33 meV. Valleys with a barrier of under 15 meV between them count as one.", "BoltzTraP2 interpolated the bands from 831 k-points that symmetry leaves distinct, and misses further points in and around the overlap by about 13 meV.", "If the real crystal has a gap, even HSE06 may leave it too narrow or closed, since the structure was relaxed without one, which can move the bonds that set it.", "The undoped crystal's own electrons and holes change the coefficient by 10 μV/K or more up to 10²¹ per cm³ at 300 K, up to 10²¹ at 600 K and up to 10²¹ at 900 K, and the second set's often at heavier doping and lower temperature too. Those values, of which some even have their sign reversed, hang on the overlap, and on giving electrons and holes the same relaxation time.", "The undoped values hang on the overlap, and the coefficient above all on the assumption that electrons and holes have the same relaxation time.", "The values without an axis are for grains of all orientations side by side. In so low a symmetry the axes are the conductivity's principal ones, which are found anew at each doping and temperature. It can conduct under 5% as well along the third as it does at best, so the coefficient there is of little use, and a few carriers of the other sign can set it.", "The highest power factor is sought among the dopings of 10¹⁷ to 10²¹ per cm³ that give the coefficient the carriers' own sign, and leave the Fermi level within 0.5 eV of the overlap. At 600 and 900 K it is still rising at one of those limits. At 300, 600 and 900 K its coefficient is under 100 μV/K in size, so the carriers' own conduction of heat would leave a poor thermoelectric."]}, "run_times": {"this_property": ["r²SCAN single point (8 atoms, 36 k-points): 5 s on 4 vCPUs (AMD EPYC).", "r²SCAN single point (8 atoms, 378 k-points): 11 s on 16 vCPUs (AMD EPYC).", "r²SCAN single point with band energies (8 atoms, 196 k-points, bands at 270 k-points): 14 s on 16 vCPUs (AMD EPYC).", "r²SCAN+SOC single point with band energies, 15 runs (8 atoms, 240 k-points): from 23 s (bands at 8 k-points) to 48 s (bands at 90 k-points) on 16 vCPUs (AMD EPYC), summing to 9.3 min.", "Gaussian-process model of a hybrid's correction to the bands, 5 runs: 1 to 2 s each on 4 vCPUs (AMD EPYC), summing to 7 s.", "HSE06+SOC single point with band energies, 4 runs (8 atoms, 18 k-points, light settings): from 79 s (bands at 12 k-points) to 1.9 min (bands at 18 k-points) on 16 vCPUs (AMD EPYC), summing to 6.1 min.", "BoltzTraP2, band interpolation and Boltzmann transport (8 atoms, 14 bands, 831 irreducible k-points): 27 s on 4 vCPUs (AMD EPYC).", "BoltzTraP2, band interpolation and search for valleys (8 atoms, 14 bands, 831 irreducible k-points): 20 s on 4 vCPUs (AMD EPYC).", "Together these used 4.3 vCPU-hours."]}}